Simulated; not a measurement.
{"formula": "Fr3Cu2Br7", "space_group": "I4/mmm", "property": "orbital make-up of the electronic states", "method": {"name": "r²SCAN+rVV10, with Löwdin's projections of the states", "program": "our DFT code", "known_error": "In our tests on 61 crystals, our DFT code and VASP agreed within 0.05 eV on a centre and 1 point on a share nine times in ten, but another choice of orbitals often changes a share by 10 to 60% of itself, and typically moves a centre by 0.1 eV, or by 0.3 for an early metal's d and 0.7 for a metal's p."}, "notes": ["Our DFT code projects the states on free atoms' orbitals, made orthogonal by Löwdin's method, and our own script averages over energy, so counts and shares are approximate.", "A shell's centre is the mean energy of the middle 80% of its filled states, over all its element's atoms, and its marks are the means around their 10% and 90% points. Its count includes its share of the bonds, so a formally empty shell has one too.", "Energies are from the Fermi level, and states are counted down to −12 eV, or −17 for Br 4p. A shell may have gaps between its marks, so its centre is a mean and needn't be a level. Weight in a distant band can pull a mark far out, and the centre too.", "Densities of states are of both spins, and are converged to about 5%, except beside narrow peaks and in dips. Those at the Fermi level are averaged over about 0.1 eV, so beside a steep edge they take in its tail.", "The empty d shell of Fr isn't projected on, though those of Ca, Sr and Ba are. So the other atoms' figures take in part of that weight, and can read up to about a fifth higher than they would beside one of those three.", "The rest of the states lies in shells that aren't named, such as most elements' outer s, or in no orbital, as between the atoms. Most metals' empty p shells aren't projected on, so their neighbours' counts and shares take in part of that weight.", "These states are calculated without spin–orbit coupling, which would split Br 4p.", "The remaining notes are on the crystal's structure and ground state.", "Nearly all the compounds of Fr from which the hull is built are copies of like elements' compounds, so a missing competing phase is likelier than usual.", "r²SCAN binds monovalent Cu in halides too weakly against divalent Cu and the metal, by 0.3 to 0.5 eV for each Cu atom in our tests against measurement. So it makes the real CuCl, CuBr and CuI unstable, and halides with less Cu too stable."], "caution": "The crystal's structure or ground state is in some doubt; see the notes after the results.", "values": {"filled_shells": {"Cu 3d": {"electrons_per_atom": 9.5, "centre_eV": -2.11, "lower_mark_eV": -3.3, "upper_mark_eV": -1.0}, "Br 4p": {"electrons_per_atom": 5.6, "centre_eV": -1.94, "lower_mark_eV": -4.0, "upper_mark_eV": -0.7}}, "states_at_the_fermi_level_per_eV_per_atom": 0.24, "mean_states_per_eV_per_atom_in_ranges_from_the_fermi_level": {"−1.5 to 0 eV": 1.4, "−0.3 to 0 eV": 0.35, "0 to 0.3 eV": 0.27, "0 to 1.5 eV": 0.11}, "shares_at_the_fermi_level_percent": {"Br 4p": 59, "Cu 3d": 38, "the rest": 3}, "states_at_the_fermi_level_per_eV_per_atom_of_its_element": {"Cu 3d": 0.54, "Br 4p": 0.24}}, "structure": {"cell": {"a": 5.269, "c": 27.714}, "sites": [["Fr", "2a", 0, 0, 0], ["Fr", "4e", 0, 0, 0.1832], ["Cu", "4e", 0, 0, 0.4075], ["Br", "2b", 0, 0, 0.5], ["Br", "4e", 0, 0, 0.3166], ["Br", "8g", 0, 0.5, 0.0914]], "relaxed_in": "r²SCAN+rVV10", "starting_structure": "a guess, made by putting other elements into another crystal's structure, with its cell estimated from like compounds, by learned potentials and a fit to DFT's volumes"}, "ground_state": {"method": "r²SCAN+rVV10", "program": "our DFT code", "energy_above_hull_meV_per_atom": 32, "magnetic_order": "none"}, "notes_on_the_results": {"notes": ["Within 1.5 eV of the Fermi level the density of states, per eV and atom and averaged over about 0.1 eV, is highest (3.40) at −1.40 eV. It stays above half of that from −1.68 to −1.07 eV, which reaches beyond those 1.5 eV. Within 1.5 eV of the Fermi level it is lowest (0.000) at the upper end of that range.", "The remaining notes are on the crystal's structure and ground state.", "By the formula's charges, there are holes on its Cu or its anions, which r²SCAN+rVV10 may spread too far. So the real crystal may have moments or a gap, as most other salts with such holes do in our calculations."]}, "run_times": {"this_property": ["Our DFT code, r²SCAN+rVV10 single point with density of states (12 atoms, 7×7×7 k-mesh, 13×13×13 k-mesh for the density of states): 2.1 min on 16 vCPUs (Intel Xeon)."]}}